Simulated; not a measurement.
{"formula": "AgSn2GeSe4", "space_group": "P2/m", "property": "Bader charges", "method": {"name": "r²SCAN, with Bader's analysis of the density", "program": "our DFT code", "known_error": "In our tests on over 100 crystals, our DFT code's and VASP's mean charges of an element differed by 0.01 e in the median, and by about 0.3 e at most, in perchlorates, where our DFT code's match a calculation with all the electrons."}, "notes": ["Sites are numbered by element in the order of the structure's list, and are given only where an element's atoms differ by 0.05 e or more.", "A Bader charge is not an oxidation state: in a salt it's usually smaller, and in an alloy it also counts how the atoms share the space.", "Our own script averages the atoms' charges, and gives any maximum of the density on a bond between two like atoms of a non-metal or metalloid to those atoms.", "Electrons between the atoms, as in an electride, count as an atom's unless the density has a maximum there.", "The values leave out spin–orbit coupling."], "values": {"mean_charges_e": {"Ag": 0.39, "Sn": 0.99, "Ge": 0.72, "Se": -0.77}, "charges_of_unlike_sites_e": {"Sn1": 0.96, "Sn2": 1.02}, "mean_basin_volumes_Å3": {"Ag": 19.6, "Sn": 21.7, "Ge": 18.2, "Se": 27.4}}, "structure": {"cell": {"a": 7.01, "b": 4.075, "c": 7.087, "beta": 109.55}, "sites": [["Ag", "1a", 0, 0, 0], ["Sn", "1e", 0.5, 0.5, 0], ["Sn", "1g", 0.5, 0, 0.5], ["Ge", "1f", 0, 0.5, 0.5], ["Se", "2m", 0.2366, 0, 0.7409], ["Se", "2n", 0.2393, 0.5, 0.2508]], "relaxed_in": "r²SCAN", "starting_structure": "a calculated one from the Alexandria database"}, "ground_state": {"method": "r²SCAN", "program": "our DFT code", "energy_above_hull_meV_per_atom": 59, "magnetic_order": "none"}, "run_times": {"this_property": ["Our DFT code, r²SCAN single point with Bader charges (8 atoms, 432 k-points): 15 s on 16 vCPUs (AMD EPYC)."]}}